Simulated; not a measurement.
{"subject": "Diffusion of Ta along the Σ7 (321)[-111] symmetric tilt boundary of Ir (fcc)", "series": ["Solutes and the host's own atoms diffusing along the Σ7 (321)[-111] symmetric tilt boundary of Ir (fcc), in which the moving element changes", "Diffusion of Ta along grain boundaries of Ir (fcc), in which the boundary changes", "Diffusion of Ta along the Σ7 (321)[-111] symmetric tilt boundary of metals, in which the host changes"], "method": "Plane-wave PAW r²SCAN, at a cutoff of 570 eV, with no spin–orbit coupling, zero-point energy, tunnelling or entropy. The periodic cell has 144 sites and one defect, 8.6 Å from its images. Its size is fixed, as are the atoms at its second boundary, 12.6 Å away. The perfect crystal's cell has 108 sites, and meshes that are about as dense. A learned potential proposed the defect's forms and the hops between them, some of several atoms at once, within about 4.5 Å of the boundary. An optimiser of ours then relaxed on r²SCAN's forces the forms that might be lowest, and the forms and saddles of the lowest routes, aiming at 0.03 eV/Å, on 5 k-points and with a Gaussian smearing of 0.25 eV. Those runs had no spin. It passed by those of the host's hops that the potential, corrected by the case's DFT results, put about 0.3 eV or more under their route's top. Hops in which atoms pass from site to site in a ring round the cell were left out. Each relaxed hop was traced from end to end, in steps that move no atom by more than about 1 Å, so a short one may have no points but its ends and its top. No frequencies were calculated. Each energy is a single point on 29 k-points, with a search for lower electronic states, extrapolated from a smearing of 0.15 eV. There the program solves a few k-points and interpolates to the rest, and the search's trials take a coarser mesh. The other methods are such single points on r²SCAN's deciding structures, on 29 k-points, scaled to their own volume of Ir: PBEsol (330 eV, lengths × 0.9959) and RPBE (330 eV, lengths × 1.011). Lengths, charges and moments are r²SCAN's. A route is a chain of hops that carries Ta on without end, at least partly along the named direction, and its migration barrier is its highest point over that defect's lowest form. A guest and its vacancy or extra atom travel together, within about half the cell's width, so routes on which they part are left out. Each activation energy counts from the lowest state in its own cell, so where the boundary binds the mover it can have a higher one than the crystal and still carry more. An activation energy adds the cost of forming that defect from the lowest state of Ta in the same cell, with the host's atoms taken from or given to the perfect crystal.", "known_errors": "In random cases without a gap, a second search, twice as hard and on another potential, changed the easiest direction's value by 0.03 eV on average (2% of the mean value), and by over 0.1 eV in 4 of 32, and the other direction's by 0.02 eV on average (1% of the mean value), and by over 0.1 eV in 3 of 32. In tests, mostly of metals' grain boundaries, a new search in a cell of about twice the area changed the easiest direction's value by 0.15 eV on average (8% of the mean value), and by over 0.1 eV in 7 of 12, and the other direction's by 0.13 eV on average (6% of the mean value), and by over 0.1 eV in 3 of 11. One ordered boundary or interface at 0 K isn't a real one, which is more disordered and has many routes.", "lab_check": "This sort missed its lab check, of activation energies in metals. Differences between guests in one metal were off by 0.41 eV, or 148% of their measured size. Differences between metals' self-diffusion were off by 0.50 eV, or 54% of their measured size. Most guests' measurements are of the triple product, which includes segregation, and were compared with the route's top over the guest in the perfect crystal. The median of three of our higher-energy boundaries stood for a polycrystal. Each was taken in its easiest direction, though a real polycrystal needs the harder ones too.", "clean_boundary": {"method": "r²SCAN", "crystal": "fcc", "sigma": 7, "disorientation_deg": 38.21, "energy_J_m2": 1.521, "excess_volume_A": 0.28, "work_of_separation_J_m2": 4.77, "roomiest_hole_radius_A": 2.17, "roomiest_hole_radius_in_the_bulk_A": 1.92, "repeat_in_coincidence_cells": 1, "found_by": "A search of 1,725 trials on interatomic potentials, ranked by the learned PET-MAD, varied the grains' slide, the boundary's number of atoms and its repeat, at the crystal's composition. r²SCAN relaxed the lowest candidates, and this is the lowest of those that ended soundly, or the simplest that ties with it."}, "in_the_perfect_crystal": [{"defect": "Ta on a site", "searched": {"PET-MAD": {"starts": 5, "forms": 1}, "r²SCAN": {"forms": 1}}, "forms": [{"form": "A", "Ta": {"neighbours_A": {"Ir": [2.72, 2.72, 2.72, 2.72, 2.72, 2.72, 2.72, 2.72, 2.72, 2.72, 2.72, 2.72]}, "next_atom_beyond_those_A": 3.84, "Voronoi_volume_A3": 14.2, "from_the_nearest_Ir_site_A": 0.0, "Bader_charge_e": 1.77}, "over_the_lowest_form_eV": {"r²SCAN": 0.0}}], "lowest_form_over_the_lowest_state_of_Ta_here_eV": {"r²SCAN": 0.0, "PBEsol": 0.0, "RPBE": 0.0}}, {"defect": "Ta in place of Ir, with one Ir vacancy", "searched": {"PET-MAD": {"starts": 20, "forms": 5, "paths": 15}, "r²SCAN": {"forms": 3, "paths": 2, "further_tops_looked_at": 2}}, "forms": [{"form": "A", "Ta": {"neighbours_A": {"Ir": [2.7, 2.7, 2.7, 2.7, 2.72, 2.72, 2.73, 2.74, 2.74, 2.74, 2.74, 2.78]}, "next_atom_beyond_those_A": 3.81, "Voronoi_volume_A3": 14.3, "from_the_nearest_Ir_site_A": 0.05, "Bader_charge_e": 1.78}, "emptiest_Ir_site_before_it_was_emptied": {"neighbours_A": {"Ir": [2.72, 2.72, 2.72, 2.72, 2.72, 2.72, 2.72, 2.72, 2.72, 2.72, 2.72, 2.72]}, "next_atom_beyond_those_A": 3.84, "Voronoi_volume_A3": 14.2}, "nearest_atom_to_that_site_now_A": 2.66, "Ta_to_that_A": 5.39, "over_the_lowest_form_eV": {"r²SCAN": 0.0}}, {"form": "B", "Ta": {"neighbours_A": {"Ir": [2.71, 2.71, 2.71, 2.72, 2.72, 2.72, 2.72, 2.72, 2.72, 2.72, 2.74, 2.74]}, "next_atom_beyond_those_A": 3.84, "Voronoi_volume_A3": 14.2, "from_the_nearest_Ir_site_A": 0.0, "Bader_charge_e": 1.76}, "emptiest_Ir_site_before_it_was_emptied": {"neighbours_A": {"Ir": [2.72, 2.72, 2.72, 2.72, 2.72, 2.72, 2.72, 2.72, 2.72, 2.72, 2.72, 2.72]}, "next_atom_beyond_those_A": 3.84, "Voronoi_volume_A3": 14.2}, "nearest_atom_to_that_site_now_A": 2.67, "Ta_to_that_A": 4.71, "over_the_lowest_form_eV": {"r²SCAN": 0.24}}, {"form": "C", "Ta": {"neighbours_A": {"Ir": [2.67, 2.67, 2.67, 2.67, 2.71, 2.71, 2.76, 2.76, 2.76, 2.76, 2.78]}, "next_atom_beyond_those_A": 3.74, "Voronoi_volume_A3": 15.4, "from_the_nearest_Ir_site_A": 0.09, "Bader_charge_e": 1.77}, "emptiest_Ir_site_before_it_was_emptied": {"neighbours_A": {"Ir": [2.72, 2.72, 2.72, 2.72, 2.72, 2.72, 2.72, 2.72, 2.72, 2.72, 2.72, 2.72]}, "next_atom_beyond_those_A": 3.84, "Voronoi_volume_A3": 14.2}, "nearest_atom_to_that_site_now_A": 2.63, "Ta_to_that_A": 2.63, "over_the_lowest_form_eV": {"r²SCAN": 0.24}}], "lowest_form_over_the_lowest_state_of_Ta_here_eV": {"r²SCAN": 1.54, "PBEsol": 1.79, "RPBE": 1.46}, "main_hops": [{"hop": 1, "between_forms": ["C", "C"], "atoms_that_move_A": [["Ta", 2.54]], "Ta_at_the_top": {"neighbours_A": {"Ir": [2.49, 2.49, 2.49, 2.49, 2.95, 2.95, 2.95, 2.95]}, "next_atom_beyond_those_A": 3.58, "Voronoi_volume_A3": 17.9, "Bader_charge_e": 1.77}, "top_over_its_two_ends_eV": {"r²SCAN": [2.39, 2.39]}, "top_over_the_lowest_form_eV": {"r²SCAN": 2.62}}, {"hop": 2, "between_forms": ["C", "B"], "atoms_that_move_A": [["Ir", 2.66]], "Ir_at_the_top": {"neighbours_A": {"Ir": [2.49, 2.49, 2.49, 2.5, 2.86, 2.91, 2.91, 2.96]}, "next_atom_beyond_those_A": 3.53, "Voronoi_volume_A3": 17.8, "Bader_charge_e": 0.06}, "top_over_its_two_ends_eV": {"r²SCAN": [2.6, 2.6]}, "top_over_the_lowest_form_eV": {"r²SCAN": 2.84}}], "lowest_route_in_any_direction": {"hops_in_a_repeat": 7, "repeat_A": 2.72, "highest_hop": 2, "migration_barrier_eV": {"r²SCAN": 2.84, "PBEsol": 2.95, "RPBE": 2.65}}}, {"defect": "Ta as an interstitial, or on a site beside an interstitial Ir atom", "not_calculated": "The learned potential put this defect's forms, and any routes that it found, over 1 eV above another's."}], "at_the_boundary": [{"defect": "Ta on a site", "searched": {"PET-MAD": {"starts": 24, "forms": 8}, "r²SCAN": {"forms": 4}}, "forms": [{"form": "A", "Ta": {"height_A": 1.82, "neighbours_A": {"Ir": [2.65, 2.67, 2.69, 2.71, 2.76, 2.77, 2.78, 2.78, 2.78, 2.82, 2.89, 3.09]}, "next_atom_beyond_those_A": 3.58, "Voronoi_volume_A3": 15.4, "from_the_nearest_Ir_site_A": 0.15, "Bader_charge_e": 1.78}, "over_the_lowest_form_eV": {"r²SCAN": 0.0}}, {"form": "B", "Ta": {"height_A": 0.72, "neighbours_A": {"Ir": [2.55, 2.58, 2.66, 2.67, 2.69, 2.72, 2.82, 2.95, 3.02, 3.06, 3.07]}, "next_atom_beyond_those_A": 3.43, "Voronoi_volume_A3": 16.2, "from_the_nearest_Ir_site_A": 0.19, "Bader_charge_e": 1.77}, "over_the_lowest_form_eV": {"r²SCAN": 0.07}}], "lowest_form_over_the_lowest_state_of_Ta_here_eV": {"r²SCAN": 0.0, "PBEsol": 0.0, "RPBE": 0.0}}, {"defect": "Ta in place of Ir, with one Ir vacancy", "searched": {"PET-MAD": {"starts": 289, "forms": 296, "paths": 736}, "r²SCAN": {"forms": 40, "paths": 22, "further_tops_looked_at": 15}}, "forms": [{"form": "A", "Ta": {"height_A": 0.44, "neighbours_A": {"Ir": [2.7, 2.71, 2.71, 2.74, 2.78, 2.84, 2.92, 3.0, 3.01, 3.02, 3.07, 3.1]}, "next_atom_beyond_those_A": 3.85, "Voronoi_volume_A3": 17.6, "from_the_nearest_Ir_site_A": 0.54, "Bader_charge_e": 1.78}, "emptiest_Ir_site_before_it_was_emptied": {"height_A": 0.54, "neighbours_A": {"Ir": [2.52, 2.55, 2.58, 2.6, 2.63, 2.64, 2.66, 2.68, 2.73]}, "next_atom_beyond_those_A": 3.5, "Voronoi_volume_A3": 14.7}, "nearest_atom_to_that_site_now_A": 2.05, "Ta_to_that_A": 2.05, "over_the_lowest_form_eV": {"r²SCAN": 0.0}}, {"form": "B", "Ta": {"height_A": 0.7, "neighbours_A": {"Ir": [2.54, 2.54, 2.59, 2.64, 2.74, 2.93, 2.93, 3.0, 3.01, 3.03, 3.17]}, "next_atom_beyond_those_A": 3.46, "Voronoi_volume_A3": 16.8, "from_the_nearest_Ir_site_A": 0.3, "Bader_charge_e": 1.76}, "emptiest_Ir_site_before_it_was_emptied": {"height_A": 0.54, "neighbours_A": {"Ir": [2.52, 2.55, 2.58, 2.6, 2.63, 2.64, 2.66, 2.68, 2.73]}, "next_atom_beyond_those_A": 3.5, "Voronoi_volume_A3": 14.7}, "nearest_atom_to_that_site_now_A": 2.0, "Ta_to_that_A": 2.43, "over_the_lowest_form_eV": {"r²SCAN": 0.29}}, {"form": "C", "Ta": {"height_A": 1.84, "neighbours_A": {"Ir": [2.66, 2.67, 2.69, 2.69, 2.75, 2.76, 2.76, 2.77, 2.78, 2.94, 3.1]}, "next_atom_beyond_those_A": 3.53, "Voronoi_volume_A3": 16.5, "from_the_nearest_Ir_site_A": 0.12, "Bader_charge_e": 1.76}, "emptiest_Ir_site_before_it_was_emptied": {"height_A": 2.47, "neighbours_A": {"Ir": [2.63, 2.64, 2.69, 2.69, 2.7, 2.71, 2.72, 2.72, 2.72, 2.72, 2.73]}, "next_atom_beyond_those_A": 3.58, "Voronoi_volume_A3": 14.7}, "nearest_atom_to_that_site_now_A": 2.53, "Ta_to_that_A": 2.75, "over_the_lowest_form_eV": {"r²SCAN": 0.49}}, {"form": "D", "Ta": {"height_A": 0.48, "neighbours_A": {"Ir": [2.57, 2.59, 2.59, 2.6, 2.63, 2.74, 2.76, 2.98, 3.01]}, "next_atom_beyond_those_A": 3.49, "Voronoi_volume_A3": 17.1, "from_the_nearest_Ir_site_A": 0.41, "Bader_charge_e": 1.71}, "emptiest_Ir_site_before_it_was_emptied": {"height_A": 0.89, "neighbours_A": {"Ir": [2.52, 2.55, 2.64, 2.64, 2.64, 2.72, 2.79, 2.8, 2.93, 2.95]}, "next_atom_beyond_those_A": 3.29, "Voronoi_volume_A3": 15.6}, "nearest_atom_to_that_site_now_A": 2.27, "Ta_to_that_A": 2.27, "over_the_lowest_form_eV": {"r²SCAN": 0.72}}, {"form": "E", "Ta": {"height_A": 0.46, "neighbours_A": {"Ir": [2.59, 2.59, 2.6, 2.63, 2.64, 2.65, 2.69, 2.7, 2.88, 3.09]}, "next_atom_beyond_those_A": 3.58, "Voronoi_volume_A3": 15.1, "from_the_nearest_Ir_site_A": 0.28, "Bader_charge_e": 1.71}, "emptiest_Ir_site_before_it_was_emptied": {"height_A": 0.54, "neighbours_A": {"Ir": [2.52, 2.55, 2.58, 2.6, 2.63, 2.64, 2.66, 2.68, 2.73]}, "next_atom_beyond_those_A": 3.5, "Voronoi_volume_A3": 14.7}, "nearest_atom_to_that_site_now_A": 2.06, "Ta_to_that_A": 4.56, "over_the_lowest_form_eV": {"r²SCAN": 0.91}}, {"form": "F", "Ta": {"height_A": 2.3, "neighbours_A": {"Ir": [2.62, 2.66, 2.67, 2.71, 2.72, 2.75, 2.76, 2.79, 2.83, 2.89, 2.93]}, "next_atom_beyond_those_A": 3.37, "Voronoi_volume_A3": 15.7, "from_the_nearest_Ir_site_A": 0.23, "Bader_charge_e": 1.76}, "emptiest_Ir_site_before_it_was_emptied": {"height_A": 1.96, "neighbours_A": {"Ir": [2.66, 2.68, 2.69, 2.7, 2.7, 2.71, 2.72, 2.72, 2.73, 2.77, 2.93]}, "next_atom_beyond_those_A": 3.29, "Voronoi_volume_A3": 15.1}, "nearest_atom_to_that_site_now_A": 1.45, "Ta_to_that_A": 2.54, "host_atoms_well_off_their_sites": 1, "over_the_lowest_form_eV": {"r²SCAN": 1.28}}], "lowest_form_over_the_lowest_state_of_Ta_here_eV": {"r²SCAN": 1.15, "PBEsol": 1.18, "RPBE": 1.06}, "main_hops": [{"hop": 1, "between_forms": ["B", "D"], "atoms_that_move_A": [["Ta", 2.06]], "Ta_at_the_top": {"height_A": 0.57, "neighbours_A": {"Ir": [2.46, 2.62, 2.63, 2.64, 2.68, 2.89, 3.09, 3.11]}, "next_atom_beyond_those_A": 3.25, "Voronoi_volume_A3": 17.9, "Bader_charge_e": 1.74}, "top_over_its_two_ends_eV": {"r²SCAN": [0.98, 0.55]}, "top_over_the_lowest_form_eV": {"r²SCAN": 1.26}}, {"hop": 2, "between_forms": ["E", "D"], "atoms_that_move_A": [["Ir", 1.92]], "Ir_at_the_top": {"height_A": 0.54, "neighbours_A": {"Ir": [2.41, 2.52, 2.52, 2.75, 2.94, 3.04]}, "next_atom_beyond_those_A": 3.16, "Voronoi_volume_A3": 18.3, "Bader_charge_e": -0.05}, "top_over_its_two_ends_eV": {"r²SCAN": [0.94, 1.14]}, "top_over_the_lowest_form_eV": {"r²SCAN": 1.85}}, {"hop": 3, "between_forms": ["F", "C"], "atoms_that_move_A": [["Ta", 2.57], ["Ir", 1.36]], "Ta_at_the_top": {"height_A": 1.69, "neighbours_A": {"Ir": [2.52, 2.6, 2.62, 2.67, 2.7, 2.7]}, "next_atom_beyond_those_A": 3.2, "Voronoi_volume_A3": 18.6, "Bader_charge_e": 1.77}, "top_over_its_two_ends_eV": {"r²SCAN": [0.69, 1.48]}, "top_over_the_lowest_form_eV": {"r²SCAN": 1.97}}], "lowest_route_along_[-111]": {"hops_in_a_repeat": 20, "repeat_A": {"[-111]": 6.66, "[1-45]": 0.0}, "highest_hop": 2, "migration_barrier_eV": {"r²SCAN": 1.85, "PBEsol": 1.87, "RPBE": 1.68}}, "lowest_route_along_[1-45]": {"hops_in_a_repeat": 29, "repeat_A": {"[-111]": 4.44, "[1-45]": 4.15}, "highest_hop": 3, "migration_barrier_eV": {"r²SCAN": 1.97, "PBEsol": 2.14, "RPBE": 1.87}}}, {"defect": "Ta as an interstitial, or on a site beside an interstitial Ir atom", "not_calculated": "The learned potential put this defect's forms, and any routes that it found, over 1 eV above another's."}], "result": {"in the perfect crystal": {"carried_in_r²SCAN_by": "Ta in place of Ir, with one Ir vacancy", "activation_energy_eV": {"r²SCAN": 4.38, "PBEsol": 4.73, "RPBE": 4.11}}, "along [-111]": {"carried_in_r²SCAN_by": "Ta in place of Ir, with one Ir vacancy", "activation_energy_eV": {"r²SCAN": 3.01, "PBEsol": 3.05, "RPBE": 2.74}}, "along [1-45]": {"carried_in_r²SCAN_by": "Ta in place of Ir, with one Ir vacancy", "activation_energy_eV": {"r²SCAN": 3.12, "PBEsol": 3.32, "RPBE": 2.93}}, "segregation_energy_eV_negative_if_bound": {"r²SCAN": -0.16, "PBEsol": -0.19, "RPBE": -0.16}, "easiest_top_over_the_lowest_state_in_the_perfect_crystal_eV": {"r²SCAN": 2.85, "PBEsol": 2.85, "RPBE": 2.58}, "easiest_direction_less_the_perfect_crystal_eV": {"r²SCAN": -1.37, "PBEsol": -1.69, "RPBE": -1.37}, "agreement": "The methods agree on the sign. In r²SCAN, PBEsol and RPBE the activation energy is lower along the boundary. They span 0.32 eV, or 19% of the largest.", "with_the_segregation_energy_counted": {"about": "That difference plus the segregation energy is the change in the activation energy of the flux of Ta, while it's dilute and in equilibrium with the perfect crystal. A strongly bound one soon fills its sites, and then gains less.", "easiest_direction_less_the_perfect_crystal_eV": {"r²SCAN": -1.53, "PBEsol": -1.88, "RPBE": -1.53}, "agreement": "The methods agree on the sign. In r²SCAN, PBEsol and RPBE that flux has a lower activation energy along the boundary. They span 0.35 eV, or 19% of the largest."}, "log10_rates": {"about": "The common logarithm of (kT/h) exp(−E/kT), per second, with that activation energy as E. The prefactor is assumed, and entropies and correlation are left out, so it may be off by a few powers of ten.", "at_100_C": {"easiest direction": {"r²SCAN": -27.8, "PBEsol": -28.3, "RPBE": -24.1, "spread": 4.2}, "perfect crystal": {"r²SCAN": -46.3, "PBEsol": -51.0, "RPBE": -42.6, "spread": 8.4}}, "at_400_C": {"easiest direction": {"r²SCAN": -9.4, "PBEsol": -9.7, "RPBE": -7.4, "spread": 2.3}, "perfect crystal": {"r²SCAN": -19.6, "PBEsol": -22.3, "RPBE": -17.6, "spread": 4.7}}}}, "structures": {"of": "Ta in place of Ir, with one Ir vacancy, at the boundary, relaxed in r²SCAN", "cell_A": [[8.8796, -4.1531, 0.0], [2.2199, 8.3061, 0.0], [0.0, 0.0, 25.2326]], "boundary_at_z_A": 12.62, "symbols": "Ir Ir Ir Ir Ir Ir Ir Ir Ir Ir Ir Ir Ir Ir Ir Ir Ir Ir Ir Ir Ir Ir Ir Ir Ir Ir Ir Ir Ir Ir Ir Ir Ir Ir Ir Ir Ir Ir Ir Ir Ir Ir Ir Ir Ir Ir Ir Ir Ir Ir Ir Ir Ir Ir Ir Ir Ir Ir Ir Ir Ir Ir Ir Ir Ir Ir Ir Ir Ir Ir Ir Ir Ir Ir Ir Ir Ir Ir Ir Ir Ir Ir Ir Ir Ir Ir Ir Ir Ir Ir Ir Ir Ir Ir Ir Ir Ir Ir Ir Ir Ir Ir Ir Ir Ir Ir Ir Ir Ir Ir Ir Ir Ir Ir Ir Ir Ir Ir Ir Ir Ir Ir Ir Ir Ir Ir Ir Ir Ir Ir Ir Ir Ir Ir Ir Ir Ir Ir Ir Ir Ir Ir Ta", "lowest_form_A": [[1.6, 5.79, 0.54], [1.78, 3.28, 0.89], [-0.57, 4.53, 1.4], [-0.59, 1.93, 1.96], [0.52, 6.08, 23.27], [2.76, 4.53, 23.83], [-1.55, 3.28, 24.35], [0.5, 1.64, 24.7], [8.26, 5.79, 0.54], [8.44, 3.28, 0.89], [6.08, 4.53, 1.4], [6.07, 1.93, 1.96], [7.18, 6.08, 23.27], [9.41, 4.53, 23.83], [5.11, 3.28, 24.35], [7.15, 1.64, 24.7], [6.04, 9.94, 0.54], [6.22, 7.43, 0.89], [3.86, 8.68, 1.4], [3.85, 6.08, 1.96], [4.96, 10.23, 23.27], [7.19, 8.68, 23.83], [2.89, 7.43, 24.35], [4.93, 5.79, 24.7], [1.67, 7.56, 2.48], [1.66, 4.88, 2.98], [1.66, 2.21, 3.48], [-0.54, 3.7, 4.0], [3.89, 5.18, 4.52], [1.68, 6.65, 5.06], [1.68, 3.98, 5.57], [-0.55, 5.47, 6.04], [-0.53, 2.81, 6.59], [3.89, 4.3, 7.1], [1.68, 5.77, 7.6], [1.69, 3.1, 8.14], [-0.54, 4.57, 8.63], [-0.53, 1.91, 9.15], [1.7, 7.54, 9.65], [1.72, 4.88, 10.19], [1.72, 2.23, 10.7], [-0.52, 3.74, 11.22], [1.77, 6.66, 12.08], [0.64, 2.51, 13.16], [0.42, 5.03, 13.48], [2.75, 3.76, 14.08], [2.77, 6.4, 14.51], [0.57, 0.73, 15.06], [0.55, 3.43, 15.59], [0.52, 6.1, 16.07], [2.74, 4.63, 16.61], [-1.69, 3.13, 17.1], [0.53, 1.64, 17.64], [0.53, 4.33, 18.16], [2.77, 2.84, 18.65], [2.75, 5.5, 19.19], [-1.68, 4.01, 19.66], [0.55, 2.53, 20.18], [0.54, 5.2, 20.72], [2.77, 3.71, 21.22], [2.76, 6.38, 21.76], [0.54, 0.74, 22.25], [0.55, 3.41, 22.75], [8.33, 7.56, 2.48], [8.32, 4.88, 2.98], [8.32, 2.21, 3.48], [6.11, 3.7, 4.01], [10.55, 5.18, 4.51], [8.34, 6.66, 5.05], [8.34, 3.98, 5.56], [6.1, 5.47, 6.05], [6.12, 2.81, 6.6], [10.56, 4.3, 7.08], [8.33, 5.77, 7.59], [8.35, 3.09, 8.13], [6.11, 4.58, 8.64], [6.13, 1.91, 9.15], [8.37, 7.57, 9.66], [8.34, 4.87, 10.16], [8.4, 2.19, 10.67], [6.11, 3.7, 11.16], [10.46, 5.03, 11.72], [8.4, 6.64, 12.12], [7.27, 2.54, 13.12], [6.81, 5.07, 13.31], [9.43, 3.82, 13.99], [9.47, 6.4, 14.57], [7.17, 0.76, 15.05], [7.19, 3.5, 15.52], [7.19, 6.11, 16.03], [9.41, 4.61, 16.58], [4.98, 3.16, 17.09], [7.2, 1.66, 17.62], [7.19, 4.34, 18.14], [9.42, 2.84, 18.64], [9.41, 5.49, 19.18], [4.99, 4.01, 19.67], [7.21, 2.53, 20.17], [7.2, 5.2, 20.71], [9.43, 3.72, 21.22], [9.42, 6.38, 21.75], [7.2, 0.74, 22.25], [7.21, 3.41, 22.75], [6.11, 11.72, 2.48], [6.1, 9.03, 2.99], [6.1, 6.37, 3.48], [3.89, 7.85, 4.01], [8.33, 9.34, 4.52], [6.12, 10.81, 5.06], [6.12, 8.14, 5.58], [3.89, 9.62, 6.06], [3.91, 6.96, 6.59], [8.34, 8.44, 7.08], [6.11, 9.92, 7.6], [6.12, 7.24, 8.14], [3.9, 8.73, 8.65], [3.93, 6.07, 9.2], [6.11, 11.73, 9.72], [6.12, 9.02, 10.18], [6.13, 6.3, 10.74], [3.95, 7.86, 11.24], [8.21, 9.14, 11.76], [6.13, 10.78, 12.16], [4.78, 8.92, 13.34], [7.17, 7.92, 14.0], [7.23, 10.55, 14.57], [4.93, 4.96, 15.04], [4.98, 7.58, 15.54], [5.0, 10.25, 16.09], [7.19, 8.77, 16.57], [2.75, 7.28, 17.11], [4.97, 5.81, 17.64], [4.97, 8.47, 18.14], [7.2, 7.0, 18.63], [7.2, 9.66, 19.16], [2.76, 8.16, 19.68], [4.99, 6.68, 20.18], [4.98, 9.35, 20.7], [7.21, 7.87, 21.22], [7.2, 10.53, 21.75], [4.98, 4.89, 22.25], [5.0, 7.57, 22.75], [4.04, 5.18, 12.18]], "top_of_the_easiest_route_A": [[1.6, 5.79, 0.54], [1.78, 3.28, 0.89], [-0.57, 4.53, 1.4], [-0.59, 1.93, 1.96], [0.52, 6.08, 23.27], [2.76, 4.53, 23.83], [-1.55, 3.28, 24.35], [0.5, 1.64, 24.7], [8.26, 5.79, 0.54], [8.44, 3.28, 0.89], [6.08, 4.53, 1.4], [6.07, 1.93, 1.96], [7.18, 6.08, 23.27], [9.41, 4.53, 23.83], [5.11, 3.28, 24.35], [7.15, 1.64, 24.7], [6.04, 9.94, 0.54], [6.22, 7.43, 0.89], [3.86, 8.68, 1.4], [3.85, 6.08, 1.96], [4.96, 10.23, 23.27], [7.19, 8.68, 23.83], [2.89, 7.43, 24.35], [4.93, 5.79, 24.7], [1.68, 7.57, 2.48], [1.67, 4.89, 2.98], [1.67, 2.22, 3.47], [-0.53, 3.72, 4.0], [3.91, 5.2, 4.51], [1.69, 6.68, 5.05], [1.7, 4.01, 5.55], [-0.53, 5.5, 6.04], [-0.51, 2.85, 6.58], [3.91, 4.34, 7.06], [1.7, 5.8, 7.59], [1.71, 3.11, 8.08], [-0.5, 4.62, 8.64], [-0.48, 1.96, 9.19], [1.73, 7.58, 9.64], [1.77, 4.88, 10.2], [1.8, 2.29, 10.72], [-0.54, 3.82, 11.2], [3.8, 3.62, 12.07], [0.55, 2.49, 13.12], [0.38, 5.05, 13.43], [2.63, 3.71, 14.18], [2.79, 6.33, 14.66], [0.54, 0.7, 15.04], [0.45, 3.4, 15.58], [0.5, 6.06, 16.09], [2.72, 4.56, 16.66], [-1.73, 3.1, 17.11], [0.51, 1.62, 17.64], [0.51, 4.29, 18.16], [2.75, 2.8, 18.65], [2.74, 5.47, 19.2], [-1.69, 3.98, 19.67], [0.53, 2.5, 20.18], [0.53, 5.18, 20.72], [2.76, 3.7, 21.23], [2.75, 6.36, 21.76], [0.53, 0.73, 22.26], [0.55, 3.4, 22.75], [8.34, 7.57, 2.48], [8.33, 4.89, 2.98], [8.33, 2.23, 3.48], [6.13, 3.72, 4.01], [10.56, 5.2, 4.52], [8.35, 6.68, 5.05], [8.36, 4.01, 5.56], [6.13, 5.51, 6.05], [6.15, 2.85, 6.59], [10.58, 4.34, 7.07], [8.37, 5.82, 7.59], [8.38, 3.12, 8.13], [6.15, 4.63, 8.63], [6.16, 1.96, 9.17], [8.38, 7.61, 9.67], [8.38, 4.91, 10.14], [8.45, 2.26, 10.72], [6.16, 3.79, 11.19], [10.41, 4.86, 11.79], [8.42, 6.65, 12.09], [7.24, 2.52, 13.13], [7.08, 5.04, 13.52], [9.44, 3.7, 13.98], [9.41, 6.34, 14.56], [7.11, 0.74, 15.08], [7.17, 3.39, 15.58], [7.17, 6.06, 16.07], [9.4, 4.56, 16.58], [4.96, 3.08, 17.1], [7.17, 1.62, 17.64], [7.18, 4.29, 18.15], [9.41, 2.81, 18.65], [9.4, 5.47, 19.18], [4.97, 3.98, 19.66], [7.2, 2.5, 20.18], [7.19, 5.18, 20.71], [9.41, 3.7, 21.23], [9.41, 6.36, 21.75], [7.19, 0.73, 22.25], [7.21, 3.41, 22.76], [6.12, 11.72, 2.47], [6.11, 9.04, 2.98], [6.11, 6.38, 3.47], [3.91, 7.87, 4.01], [8.35, 9.35, 4.51], [6.14, 10.84, 5.04], [6.14, 8.17, 5.56], [3.92, 9.65, 6.03], [3.92, 7.0, 6.58], [8.37, 8.49, 7.08], [6.15, 9.96, 7.57], [6.15, 7.3, 8.13], [3.93, 8.8, 8.63], [3.94, 6.12, 9.14], [6.17, 11.76, 9.57], [6.16, 9.11, 10.14], [6.18, 6.4, 10.66], [3.98, 7.99, 11.15], [8.1, 9.16, 11.83], [4.92, 6.53, 13.04], [4.92, 9.25, 13.36], [7.16, 7.87, 14.0], [7.14, 10.53, 14.41], [4.94, 4.85, 15.05], [4.95, 7.56, 15.52], [4.95, 10.21, 16.09], [7.16, 8.73, 16.59], [2.73, 7.27, 17.16], [4.95, 5.78, 17.63], [4.96, 8.44, 18.14], [7.18, 6.96, 18.64], [7.18, 9.62, 19.18], [2.75, 8.14, 19.69], [4.97, 6.65, 20.19], [4.97, 9.33, 20.72], [7.2, 7.85, 21.23], [7.19, 10.52, 21.75], [4.98, 4.88, 22.25], [4.99, 7.56, 22.76], [2.17, 6.45, 12.16]]}, "run_times": ["search for forms and paths on the learned potential PET-MAD, 22 runs (107 to 144 atoms): 2 to 3,888 s each on 8 vCPUs (AMD EPYC, Intel Xeon).", "search for forms and paths on the learned potential PET-MAD, 2 runs (143 to 145 atoms): 5,297 to 8,096 s each on 16 vCPUs (AMD EPYC).", "force constants on the learned potential PET-MAD, from which DFT's optimiser starts, 20 runs (143 to 144 atoms): 41 to 304 s each on 8 vCPUs (AMD EPYC, Intel Xeon).", "r²SCAN relaxations of forms, paths and saddles in the DFT code, 23 runs (143 to 144 atoms): 19 to 182 s each on one H100.", "r²SCAN single point, with a search for lower electronic states, in the DFT code, 17 runs (107 to 144 atoms): 42 to 69 s each on one H100.", "PBEsol stresses of the perfect crystal, for its lattice, in the DFT code (1 atoms): 5 s on 16 vCPUs (AMD EPYC).", "PBEsol single point, with a search for lower electronic states, in the DFT code, 4 runs (143 to 144 atoms): 22 to 26 s each on one H100.", "RPBE stresses of the perfect crystal, for its lattice, in the DFT code (1 atoms): 5 s on 16 vCPUs (AMD EPYC).", "RPBE single point, with a search for lower electronic states, in the DFT code, 4 runs (143 to 144 atoms): 23 to 26 s each on one H100.", "r²SCAN single point, with a search for lower electronic states, in the DFT code, 2 runs (108 to 144 atoms): 49 to 57 s each on one H200.", "PBEsol single point, with a search for lower electronic states, in the DFT code (144 atoms): 24 s on one H200.", "RPBE single point, with a search for lower electronic states, in the DFT code (144 atoms): 25 s on one H200.", "r²SCAN relaxations of forms, paths and saddles in the DFT code, 6 runs (107 to 108 atoms): 319 to 1,277 s each on 8 vCPUs (AMD EPYC 9755, Intel Xeon).", "PBEsol single point, with a search for lower electronic states, in the DFT code, 4 runs (107 to 108 atoms): 190 to 259 s each on 8 vCPUs (AMD EPYC, AMD EPYC 9755).", "RPBE single point, with a search for lower electronic states, in the DFT code, 4 runs (107 to 108 atoms): 258 to 408 s each on 8 vCPUs (AMD EPYC, AMD EPYC 9755)."]}